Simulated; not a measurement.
{"formula": "KNaCeSe3", "space_group": "P2_1/m", "property": "refractive index and optical absorption", "method": {"name": "r²SCAN+rVV10 by independent particles, moved to HSE06's gap, without excitons, local fields, phonons or spin–orbit coupling", "program": "dft", "known_error": "In our tests on 54 crystals with direct gaps over 1.2 eV, it missed the refractive index measured below the gap by 3% on average, while Abbe numbers were about a quarter too high, and absorption near the edge was often only half the measured."}, "notes": ["r²SCAN+rVV10 misplaces the f levels of Ce, so the transitions from or to them are unreliable.", "The onsets share the error of HSE06's gap. In our three tests on gaps that end in an empty f level, HSE06 without spin–orbit coupling lay 0 to 1.1 eV above the measured optical gap.", "Coordinates of k are in the reciprocal axes of the conventional cell.", "The remaining notes are on the crystal's structure and ground state.", "r²SCAN leaves the 4f electron of trivalent Ce at the Fermi level, which can make an insulator a metal. A partly filled 4f shell has several states in r²SCAN, and a calculation can end in one that is up to 0.1 eV per atom above the lowest."], "caution": "Some of these results are doubtful; see the notes after them.", "values": {"refractive_index_at_long_wavelengths": 2.45, "electronic_permittivity": 5.99, "refractive_index_at_589_nm": 3.22, "refractive_index_at_589_nm_by_polarisation": {"at 40° from a": 2.8, "along b": 3.18, "at 42° from c": 3.63}, "birefringence_at_long_wavelengths": 0.266, "birefringence_at_589_nm": 0.826, "abbe_number": null, "onset_of_direct_absorption_at_1_per_μm_eV": 2.01, "onset_above_band_gap_eV": 0.29, "onset_of_direct_absorption_at_10_per_μm_eV": 2.21, "direct_absorption_at_589_nm_per_μm": 5.5, "efficiency_of_an_ideal_solar_cell_0.5_μm_thick_by_direct_absorption_percent": 20.4}, "structure": {"cell": {"a": 7.829, "b": 4.294, "c": 10.137, "beta": 92.43}, "sites": [["K", "2e", 0.0794, 0.25, 0.1648], ["Na", "2e", 0.7649, 0.25, 0.506], ["Ce", "2e", 0.4135, 0.25, 0.8134], ["Se", "2e", 0.1159, 0.25, 0.6665], ["Se", "2e", 0.4376, 0.25, 0.3268], ["Se", "2e", 0.7016, 0.25, 0.0132]], "relaxed_in": "r²SCAN+rVV10", "starting_structure": "a calculated one from the Alexandria database"}, "ground_state": {"method": "r²SCAN+rVV10", "program": "dft", "energy_above_hull_meV_per_atom": 45, "magnetic_order": "none"}, "notes_on_the_results": {"notes": ["Every transition is moved up by 0.91 eV, which makes the least direct gap 1.86 eV, as in HSE06. The band gap in HSE06 is 1.72 eV, and without phonons nothing is absorbed between the two.", "The transition across r²SCAN+rVV10's least direct gap, at the zone-boundary point k = (0, 0, 0.5), is weak: its Kane energy 2|p|²/m is 0.01 eV, as a mean over polarisations. The first transition at that point whose mean Kane energy is 1 eV or more lies 2.86 eV higher.", "Some polarisation reaches 1 per μm at 1.86 eV, and at 2.08 eV all of them do, a spread of 0.22 eV. The first polarisation lies along b and the last at 28° from a, 90° apart. In between, the strongest absorption falls back to 0.65 per μm, at 1.97 eV.", "Up to 9 eV, the mean ε₂, smoothed by 0.1 eV, has peaks of 5.8 at 2.5 eV, 4.9 at 4.9 eV, 4.6 at 5.7 eV and 6.2 at 7.6 eV.", "Light of 589 nm lies above the direct gap, so the index there is the real part of a complex one, which we haven't tested and which can change fast with the wavelength. The mean index doesn't rise from 656 nm to 486, where it is 2.88 and 2.71, so it has no Abbe number.", "Sunlight (AM1.5G) offers 22.0 mA/cm² above the band gap of 1.72 eV, of which a film 500 nm thick on a mirror, with no reflection at its front, absorbs 15.7 by direct transitions. With only the radiative loss of a perfect absorber with that gap, a film's efficiency would be 20.4%.", "Spin–orbit coupling, which is left out, narrows the least direct gap by 0.19 eV, and may move the onsets by as much. The absorption at 589 nm could then be much stronger.", "The remaining notes are on the crystal's structure and ground state.", "At its size, the gap in r²SCAN+rVV10 is typically 20 to 40% too narrow, by our tests, and can be under half the real one.", "Its Ce comes out tetravalent, with no moment, which is doubtful in a compound without N, O, F or Cl: in our tests Ce was trivalent in all 30 such compounds that had a gap and a measured structure, though most of their formulas ask for that. So the real crystal, if it exists, may have moments on Ce, and then a narrower gap or none, whatever the method's usual error."]}, "run_times": {"this_property": ["HSE06 single point with band energies (12 atoms, 70 k-points, bands at 6 k-points): 2.2 min on 32 vCPUs (AMD EPYC).", "r²SCAN+rVV10 single point with independent-particle optics (12 atoms, 96 k-points, 48-point k-mesh for the optics, 163 bands, k·p interpolation between the k-points): 47 s on 16 vCPUs (Intel Xeon).", "r²SCAN+rVV10 single point with independent-particle optics (12 atoms, 96 k-points, 1 k-point for the optics, 43 empty bands): 31 s on 16 vCPUs (Intel Xeon).", "Together these used 93 vCPU-minutes."]}}